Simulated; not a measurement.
{"formula": "MnPS3", "space_group": "C2/m", "property": "relaxed structure and ground state", "method": {"name": "LAK", "program": "VASP 6.6.1", "in_general": "The crystal is relaxed with density functional theory in VASP, a plane-wave PAW code, using LAK, a meta-GGA functional, with spin. DFT starts from a learned potential's guess (PET-MAD or PET-OMat) where that lies near the starting structure, and from the starting structure too where the guess goes far. A few collinear magnetic orders are tried wherever a moment survives, and the relaxation keeps the starting symmetry unless such an order lowers it. All this is at 0 K, for perfectly ordered crystals, without zero-point energy, spin–orbit coupling, a Hubbard U or long-range dispersion forces. VASP gives the energies, forces and stresses, and our own optimiser moves the atoms and the cell, with the stress corrected for the finite cutoff."}, "values": {"volume_Å3_per_atom": 21.73, "density_g_per_cm3": 2.78, "formation_energy_eV_per_atom": -0.705, "band_gap_eV": 2.37, "least_direct_gap_eV": 2.41, "magnetic_order": "antiferromagnetic", "net_spin_moment_μB_per_formula_unit": 0.0, "largest_atomic_spin_moment_μB": 4.42}, "structure": {"cell": {"a": 6.139, "b": 10.636, "c": 6.955, "beta": 106.9}, "sites": [["Mn", "4g", 0, 0.1674, 0], ["P", "4i", 0.4453, 0, 0.8342], ["S", "4i", 0.2598, 0, 0.2426], ["S", "8j", 0.24, 0.3403, 0.2445]], "relaxed_in": "LAK", "starting_structure": "a calculated one from the Materials Project", "before_relaxation": {"space_group": "C2/m", "cell": {"a": 6.076, "b": 10.515, "c": 7.053, "beta": 106.48}, "sites": [["Mn", "4g", 0, 0.1668, 0], ["P", "4i", 0.4462, 0, 0.8378], ["S", "4i", 0.2564, 0, 0.2391], ["S", "8j", 0.2405, 0.3387, 0.2391]]}}, "notes_on_the_results": {"notes": ["Relaxed MnPS₃: space group C2/m, 10 atoms in the primitive cell, 21.73 Å³ per atom, 2.78 g/cm³", "Neighbours: Mn has 6 S (2 at 2.64 and 4 at 2.65 Å) [MnS₆ octahedron, angles 86 to 96°]. P has 3 S at 2.03 Å and 1 P at 2.21 Å. S1 has 1 P at 2.03 Å and 2 Mn at 2.65 Å. S2 has 1 P at 2.03 Å and 2 Mn at 2.64 and 2.65 Å. The shortest Mn–Mn distance is 3.54 Å.", "The strongest bonds, judged by their lengths, form layers, and the shortest contact between those is S–S at 3.92 Å.", "Formation energy: −0.705 eV per atom, from antiferromagnetic δ-Mn (space group Im-3m, not its usual form), black P (space group Cmce; measured enthalpies usually start from red P or else from white P, which lies higher) and orthorhombic S₈ (space group Fddd).", "Magnetism: antiferromagnetic, with no net moment. Spins are opposed in all of the Mn–Mn pairs at 3.54 Å and in all at 3.56 Å. The spins form alternating (010) layers, 1.8 to 3.6 Å apart. The moments within atomic spheres, whose radii are about 0.4 of each atom's shortest bond and so grow with it, are Mn ±4.42 μB.", "This is the lowest state found from 12 collinear starts. On the structure relaxed from parallel spins, rougher runs with fewer k-points give the states these energies in meV per Mn, by the share of Mn–Mn pairs that are opposed: this order (all at 3.55 Å, all at 3.57 Å and half at 6.96 Å), −36; half at 3.55 Å, none at 3.57 Å and 1/4 at 6.96 Å, −25; half at 3.55 Å, none at 3.57 Å and 3/4 at 6.96 Å, −24; none at 3.55 Å, all at 3.57 Å and none at 6.96 Å, −23; parallel, 0. With each relaxed and with the full k-points, this state lies 36 meV per Mn below parallel spins. The list leaves out further states, from −23 up.", "Band gap (LAK): 2.37 eV, indirect, from a point near k = (0.36, 1, −0.28) to a point near k = (0.66, 0, −0.38). The least direct gap is 2.41 eV, at a point near k = (0.34, 1, −0.33). Here k is in the reciprocal axes of the conventional cell."]}, "run_times": {"this_calculation": ["VASP, LAK single point, 17 runs (spin-polarised, light settings): from 2.8 min (10 atoms, 3×3×3 k-mesh) to 10 min (20 atoms, 12 k-points) on 4 vCPUs, summing to 1.7 h.", "The learned potential PET-OMat, finite-difference Hessian to precondition DFT's relaxation, 5 runs: from 9 s (10 atoms) to 12 s (20 atoms) on 4 vCPUs (AMD EPYC), summing to 54 s.", "VASP, LAK relaxation, 4 runs (10 atoms, spin-polarised): from 7.7 min (3×3×3 k-mesh, 3 steps) to 16 min (3×3×3 k-mesh, 10 steps) on 16 vCPUs (AMD EPYC), summing to 46 min.", "VASP, LAK relaxation (20 atoms, 50 k-points, spin-polarised, 3 steps): 17 min on 32 vCPUs (AMD EPYC).", "VASP, LAK single point with band energies (10 atoms, 100 k-points, bands at 160 k-points, spin-polarised): 19 min on 16 vCPUs (Intel Xeon).", "Together these used 33 vCPU-hours."]}}